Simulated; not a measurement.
{"formula": "YRh4Ag", "space_group": "F-43m", "property": "relaxed structure and formation energy", "method": {"name": "r²SCAN", "program": "dft", "known_error": "On alloys and other crystals with few anions or none in our tests, it missed measured formation enthalpies by 0.05 eV per atom and volumes by 1.5% on average. Its competing phases and elements may have used any of our builds. Put on one zero, their energies agreed within 0.13 meV per atom in nine of ten, but about one magnetic run in fifty ended in another state."}, "notes": ["A learned potential took the relaxation's first steps, and DFT finished it. No distortion of lower symmetry was looked for, except any that an order of spins or orbitals brings, so the crystal may be unstable against one.", "The hull is built from a list of measured and predicted phases of these elements, in the same method. Most of those were relaxed by a learned potential and then loosely by DFT, which in a few left the potential's cell as it was.", "In our tests the cohesive energies of 22 transition metals missed by 0.4 eV per atom on average, and a compound carries its elements' errors in proportion.", "The states at the Fermi level are averaged over about 0.1 eV.", "The formation energy is relative to hcp Y (ferromagnetic in r²SCAN, unlike the real metal; the moments lower that metal by about 40 meV per Y atom), fcc Rh and fcc Ag.", "Our list of phases has no other structure of this formula, so none was compared."], "caution": "Some of these results are doubtful; see the notes after them.", "values": {"formation_energy_eV_per_atom": -0.318, "energy_above_hull_meV_per_atom": 81, "cohesive_energy_eV_per_atom": 5.11, "band_gap_eV": 0.0, "states_at_fermi_level_per_eV_per_atom": 1.09, "unenhanced_sommerfeld_coefficient_mJ_per_K2_per_mol_of_atoms": 2.56, "density_g_per_cm3": 10.1, "volume_Å3_per_atom": 16.67, "magnetic_order": "none", "kind_of_order_is_decided_in_this_method": false, "list_of_orders": [{"order": "parallel spins (0.2 μB on Rh)", "energy_meV_per_magnetic_atom": -3.2}, {"order": "no moments", "energy_meV_per_magnetic_atom": 0}], "dimensions_of_bonding": 3, "is_polar": false, "nearest_neighbours_Å": {"Rh–Rh": 2.59, "Rh–Ag": 3.05, "Y–Rh": 3.06}, "neighbours": {"Y": "12 Rh at 3.06 Å and 4 Ag at 3.19 Å", "Rh": "6 Rh (3 at 2.59 and 3 at 2.62 Å), 3 Ag at 3.05 Å and 3 Y at 3.06 Å [icosahedron]", "Ag": "12 Rh at 3.05 Å and 4 Y at 3.19 Å"}, "lowest_mixture_of_other_formulas": [{"formula": "YRh3", "space_group": "P6_3/mmc", "share_of_atoms": 0.667, "formation_energy_eV_per_atom": -0.598, "structure_is_from": "the Materials Project"}, {"formula": "Ag", "share_of_atoms": 0.167}, {"formula": "Rh", "share_of_atoms": 0.167}], "energy_above_that_mixture_meV_per_atom": 81}, "structure": {"cell": {"a": 7.368}, "sites": [["Y", "4a", 0, 0, 0], ["Rh", "16e", 0.6245, 0.6245, 0.6245], ["Ag", "4c", 0.25, 0.25, 0.25]], "relaxed_in": "r²SCAN", "before_relaxation": {"source": "a calculated one from the Alexandria database", "space_group": "F-43m", "cell": {"a": 7.44}, "sites": [["Y", "4a", 0, 0, 0], ["Rh", "16e", 0.6247, 0.6247, 0.6247], ["Ag", "4c", 0.25, 0.25, 0.25]]}}, "notes_on_the_results": {"notes": ["The magnetic order is undecided, since the lowest states are too close to rank with confidence. One of them has a net moment of 0.8 μB per formula unit, and the values are for another.", "No state is clearly lower than this one, of those found from nine collinear starts. The list's distances and energies, per Rh, are from rougher runs with fewer k-points, on the structure relaxed from parallel spins. With the two compared states relaxed and with the full k-points, the lowest of them lies 0.3 meV per Rh below this state, which is too little to count."]}, "run_times": {"relaxation_and_ground_state": ["The learned potential PET-MAD, first guess at the structure, which DFT may not use (6 atoms): 9 s on 4 vCPUs (AMD EPYC).", "r²SCAN single point, 18 runs: from 7 s (6 atoms, 7×7×7 k-mesh, light settings) to 1.8 min (12 atoms, 216 k-points, spin-polarised, light settings) on 4 vCPUs (Intel Xeon), summing to 9.8 min.", "r²SCAN single point, 4 runs (12 atoms, spin-polarised): from 20 s (512 k-points) to 52 s (216 k-points, light settings) on 16 vCPUs (Intel Xeon), summing to 2.2 min.", "r²SCAN relaxation, 2 runs (6 atoms, 7×7×7 k-mesh, spin-polarised, 4 steps): 21 to 23 s each on 4 vCPUs (Intel Xeon).", "r²SCAN single point with band energies (6 atoms, 432 k-points, bands at 96 k-points): 18 s on 4 vCPUs (Intel Xeon).", "Together these used 79 vCPU-minutes."]}}